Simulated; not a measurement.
{"formula": "K4Pu3ZrS8", "space_group": "R-3m", "property": "magnetic ground state among collinear orders", "method": {"name": "r²SCAN+rVV10", "program": "dft", "known_error": "On compounds of Ce, Yb and the actinides in our tests, it told rightly whether a magnet has a net moment or is an antiferromagnet in 29 of 41, and gave moments to 30 of 43 that have no magnetic order."}, "notes": ["The moments are spins alone, and a site's is that within a sphere whose radius is about 0.4 of its atom's shortest bond.", "A label such as S1 counts that element's sites, in the structure's order.", "The values with spin–orbit coupling rest on a further run, with no atom moved and the spins started along c. All the others leave it out. A small change in an actinide's spin doesn't show that the coupling matters little.", "The polarisation is averaged over about 0.1 eV.", "A partly filled 5f shell has several states in r²SCAN, and a calculation can end in one that is up to 0.1 eV per atom above the lowest, with another gap and another ranking of the magnetic orders. In our tests, r²SCAN's volumes for metals with moments on plutonium ran from 6% too small to 10% too large.", "The moments on plutonium are the spins alone, without the orbital moment, which opposes the spin and is usually as large or larger. The real moments on plutonium, and their order, may be quite different, and in many such metals they vanish. With five 5f electrons plutonium's real moment is about 1 μB at most, and with six it is zero, so a larger spin here doesn't mean a larger real moment.", "r²SCAN+rVV10 can give a metal moments that are too large, or that the real one lacks, and can choose the wrong order."], "caution": "Some of these results are doubtful; see the notes after them.", "structure": {"cell": {"a": 8.105, "c": 21.713}, "sites": [["K", "3a", 0, 0, 0], ["K", "9e", 0.5, 0, 0], ["Pu", "9d", 0.5, 0, 0.5], ["Zr", "3b", 0, 0, 0.5], ["S", "6c", 0, 0, 0.2373], ["S", "18h", 0.1563, 0.8437, 0.5671]], "relaxed_in": "r²SCAN+rVV10", "starting_structure": "a calculated one from the Alexandria database"}, "values": {"magnetic_order": "ferromagnetic", "kind_of_order_is_decided_in_this_method": false, "net_moment_μB_per_formula_unit": 16.0, "magnetisation_T": 0.45, "site_moments_μB": {"Pu": 4.85, "Zr": 0.2, "S1": -0.06, "S2": -0.04}, "spin_polarisation_at_fermi_level_percent": 100, "whole_band_gap_of_the_insulating_spin_eV": 2.75, "with_spin_orbit": {"sizes_of_spin_moments_μB": {"Pu": 4.63, "Zr": 0.25}, "net_spin_moment_μB_per_formula_unit": 15.53}, "without_it_on_the_same_k_points": {"sizes_of_spin_moments_μB": {"Pu": 4.85, "Zr": 0.21}, "net_spin_moment_μB_per_formula_unit": 16.0}, "list_of_orders": [{"order": "parallel spins", "energy_meV_per_magnetic_atom": 0}, {"order": "spins opposed in none of the Pu–Pu pairs at 4.05 Å and all at 7.61 Å", "energy_meV_per_magnetic_atom": 0.8}, {"order": "spins opposed in 1/3 of the Pu–Pu pairs at 4.05 Å and 2/3 at 7.61 Å", "energy_meV_per_magnetic_atom": 24}, {"order": "spins opposed in 1/3 of the Pu–Pu pairs at 4.05 Å and 1/6 at 7.61 Å", "energy_meV_per_magnetic_atom": 25}]}, "ground_state": {"method": "r²SCAN+rVV10", "program": "dft", "energy_above_hull_meV_per_atom": 11}, "notes_on_the_results": {"notes": ["By their coarse meshes of k-points, the list's energies can be several meV off.", "The magnetic order is undecided, since the lowest states are too close to rank with confidence. One of them has opposed spins and no net moment, and the values are for another.", "This is the lowest state found from seven collinear starts. The list's distances and energies, per Pu, are from rougher runs with fewer k-points, on the structure relaxed from parallel spins. With the full k-points, and relaxed only where that promised a gain, the best other state lies 2.0 meV per Pu higher. The list leaves out further states, from +34 up.", "It is a half-metal, with its gap in the minority spin. DFT can miss strong correlation in the 5f bands of plutonium, so the real states at the Fermi level may be quite different.", "Spin–orbit coupling takes the ground state's density of states at the Fermi level from 0.53 to 0.76 per eV per atom. So large a change may come from a sharp peak, and is then unreliable."]}}